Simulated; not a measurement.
{"material": "amorphous Y₀.₉Al₀.₁O₁.₅ on Ge", "family": "amorphous insulators on silicon, germanium and other cubic channels", "design": {"channel": "Ge", "host": "Y", "guest": "Al", "share": 0.1, "nitrogen": 0}, "what": "one periodic stack of amorphous Y₀.₉Al₀.₁O₁.₅ and Ge(001), with two interfaces", "formula": "Al5Y45Ge88O91", "method": "A stack is periodic, with two abrupt interfaces on Ge(001), and has no native oxide, interlayer, hydrogen or fixed charge. The insulator has just enough extra anions to take the electrons of the faces' cut bonds. The insulator was melted and quenched between the faces by the learned potential PET-MAD, with every mass set to 25 u, under restraints that keep the channel whole, its back bonds free of anions, the anions apart and the film unpolarised. Then r²SCAN relaxed it for up to about eight steps at one k-point, with the channel's inner planes held, and lined up the two sides by the potentials at their atoms. The insulator's edges are medians over 6 cells of the glass alone, which PET-MAD quenched and r²SCAN relaxed. They are from PBE0 with 1/ε∞ of exact exchange, in one snapshot of PET-MAD's zero-point and 300 K vibrations. The channel's edges are HSE06's at r²SCAN's lattice, with the valence edge raised as spin–orbit coupling raises r²SCAN's. The code is our DFT code, but for the channel's lattice and spin–orbit shift and the glass's ε∞, which are VASP's.", "check_against_measurements": {"summary": "This method failed its check, against internal photoemission from one group on 12 channels and photoemission from seven groups on silicon. Between channels, a change in the insulator's conduction edge over the channel's valence edge was 0.68 eV off (root mean square), where 0.5 was allowed and predicting no change gives 0.70. A change of insulator was 0.69 eV off for electrons, against 0.64, and 0.87 for holes, against 0.92. Without silica, both were about twice as far off as predicting no change. Against internal photoemission, the conduction edges of insulators other than silica lay 0.5 eV too low on silicon, on average, and 0.5 eV too high on germanium. Barriers for holes were 0.7 eV too high on average, and Al₂O₃'s and HfO₂'s on silicon 0.9 to 2.3 eV too high. Nine of the alloy channels weren't compared, SiGe among them. The channel's gap, which the barrier for electrons subtracts, is unchecked, as are the density, the permittivity and the bonds.", "properties": {}}, "caveats": ["The potential feels no long-range field, and it sets where the ions near the interface end up, and so the interface's dipole. Melting eight pairs again in r²SCAN moved their mean barriers by up to 0.7 eV, and the standard errors leave that out.", "A stack has a gap if r²SCAN gives it over 0.3 eV at its one k-point. The others are averaged in, and the mean is unsound if they are the majority.", "By our own rule, a cell is partly crystallised if its cations' strongest Bragg peak is over half a perfect crystal's. Glassy ones have 0.15 to 0.4 of it, and some lie between.", "The hybrid's gaps of these glasses can miss those of real films by about 2 eV either way. Silica's is 9.9 eV against a measured 8.9 (Afanas'ev and Stesmans, 2000)."], "this_stack": {"electron_barrier_ev": 2.789, "hole_barrier_ev": 2.436, "r2scan_gap_at_one_k_point_ev": 0.507}, "mean_of_all_stacks": {"electron_barrier_ev": 2.796, "hole_barrier_ev": 2.43, "percent_with_a_gap": 90.0}, "partly_crystallised": false, "strongest_bragg_peak_of_the_cations": 0.462, "mean_atom_of_the_channel_faces": {"bonds_to_insulator_anions": 2.0, "bonds_to_insulator_cations": 0.0, "bonds_along_the_face": 0.0, "share_with_under_four_bonds": 0.062}, "largest_force_left_ev_angstrom": 0.039, "quench_ps": 13.8, "structure_from_learned_potential": {"lattice_angstrom": [[11.361, 0.0, 0.0], [0.0, 11.361, 0.0], [0.0, 0.0, 32.674]], "sites_fractional": [["Ge", 0.0337, 0.0265, 0.4299], ["Ge", 0.2537, 0.2378, 0.4343], ["Ge", 0.0164, 0.4944, 0.439], ["Ge", 0.2456, 0.7188, 0.4317], ["Ge", 0.5072, 0.005, 0.433], ["Ge", 0.7729, 0.2823, 0.4429], ["Ge", 0.507, 0.5029, 0.4462], ["Ge", 0.7354, 0.7129, 0.4336], ["Ge", 0.1334, 0.3745, 0.3919], ["Ge", 0.3857, 0.1266, 0.3887], ["Ge", 0.1387, 0.8729, 0.3913], ["Ge", 0.3935, 0.6132, 0.391], ["Ge", 0.6232, 0.3813, 0.396], ["Ge", 0.8737, 0.1345, 0.3948], ["Ge", 0.6294, 0.8687, 0.3928], ["Ge", 0.8856, 0.6129, 0.3921], ["Ge", 0.0014, 0.2523, 0.3491], ["Ge", 0.2551, 0.0024, 0.3475], ["Ge", 0.0015, 0.7518, 0.3496], ["Ge", 0.2547, 0.5008, 0.3483], ["Ge", 0.507, 0.2565, 0.3485], ["Ge", 0.7535, 0.0005, 0.3505], ["Ge", 0.5023, 0.7515, 0.3479], ["Ge", 0.7511, 0.4975, 0.3491], ["Ge", 0.125, 0.125, 0.3042], ["Ge", 0.375, 0.375, 0.3042], ["Ge", 0.125, 0.625, 0.3042], ["Ge", 0.375, 0.875, 0.3042], ["Ge", 0.625, 0.125, 0.3042], ["Ge", 0.875, 0.375, 0.3042], ["Ge", 0.625, 0.625, 0.3042], ["Ge", 0.875, 0.875, 0.3042], ["Ge", 0.0, 0.0, 0.2608], ["Ge", 0.25, 0.25, 0.2608], ["Ge", 0.0, 0.5, 0.2608], ["Ge", 0.25, 0.75, 0.2608], ["Ge", 0.5, 0.0, 0.2608], ["Ge", 0.75, 0.25, 0.2608], ["Ge", 0.5, 0.5, 0.2608], ["Ge", 0.75, 0.75, 0.2608], ["Ge", 0.125, 0.375, 0.2173], ["Ge", 0.375, 0.125, 0.2173], ["Ge", 0.125, 0.875, 0.2173], ["Ge", 0.375, 0.625, 0.2173], ["Ge", 0.625, 0.375, 0.2173], ["Ge", 0.875, 0.125, 0.2173], ["Ge", 0.625, 0.875, 0.2173], ["Ge", 0.875, 0.625, 0.2173], ["Ge", 0.0, 0.25, 0.1738], ["Ge", 0.25, 0.0, 0.1738], ["Ge", 0.0, 0.75, 0.1738], ["Ge", 0.25, 0.5, 0.1738], ["Ge", 0.5, 0.25, 0.1738], ["Ge", 0.75, 0.0, 0.1738], ["Ge", 0.5, 0.75, 0.1738], ["Ge", 0.75, 0.5, 0.1738], ["Ge", 0.125, 0.125, 0.1304], ["Ge", 0.375, 0.375, 0.1304], ["Ge", 0.125, 0.625, 0.1304], ["Ge", 0.375, 0.875, 0.1304], ["Ge", 0.625, 0.125, 0.1304], ["Ge", 0.875, 0.375, 0.1304], ["Ge", 0.625, 0.625, 0.1304], ["Ge", 0.875, 0.875, 0.1304], ["Ge", 0.002, 0.0015, 0.0857], ["Ge", 0.2465, 0.2516, 0.0841], ["Ge", 0.0029, 0.5002, 0.0848], ["Ge", 0.2442, 0.7508, 0.086], ["Ge", 0.4954, 0.0086, 0.0865], ["Ge", 0.746, 0.2515, 0.0853], ["Ge", 0.4953, 0.5059, 0.0858], ["Ge", 0.7456, 0.751, 0.0873], ["Ge", 0.1313, 0.382, 0.0373], ["Ge", 0.3702, 0.1264, 0.0395], ["Ge", 0.1271, 0.8785, 0.041], ["Ge", 0.361, 0.623, 0.0414], ["Ge", 0.6192, 0.3823, 0.0427], ["Ge", 0.8736, 0.1235, 0.0427], ["Ge", 0.6198, 0.8807, 0.0461], ["Ge", 0.8698, 0.6263, 0.0444], ["Ge", 0.9812, 0.2669, 0.0001], ["Ge", 0.2709, 0.9775, 0.9933], ["Ge", 0.9845, 0.7601, 0.0025], ["Ge", 0.2738, 0.4861, 0.9871], ["Ge", 0.4809, 0.2737, 0.9992], ["Ge", 0.7646, 0.9765, 0.0013], ["Ge", 0.4781, 0.7692, 0.006], ["Ge", 0.7628, 0.4888, 0.999], ["O", 0.2537, 0.5263, 0.9356], ["Y", 0.6546, 0.8793, 0.5784], ["O", 0.2636, 0.5668, 0.7477], ["Y", 0.4021, 0.1909, 0.6949], ["O", 0.3778, 0.3666, 0.7153], ["O", 0.9966, 0.2087, 0.5566], ["Al", 0.5249, 0.2796, 0.6036], ["Y", 0.6901, 0.159, 0.663], ["O", 0.2134, 0.7591, 0.8752], ["O", 0.0526, 0.4544, 0.5747], ["O", 0.2601, 0.9683, 0.5471], ["O", 0.2943, 0.9192, 0.6329], ["O", 0.6466, 0.9766, 0.7043], ["O", 0.047, 0.4717, 0.4921], ["O", 0.4644, 0.0166, 0.875], ["O", 0.876, 0.8673, 0.9828], ["Y", 0.9202, 0.3659, 0.5281], ["O", 0.4837, 0.7548, 0.8862], ["Al", 0.9846, 0.804, 0.6678], ["Y", 0.6157, 0.1271, 0.9057], ["O", 0.2709, 0.2441, 0.8773], ["Y", 0.0098, 0.2897, 0.7112], ["Y", 0.9069, 0.86, 0.5217], ["O", 0.4015, 0.9301, 0.4605], ["Y", 0.3686, 0.4042, 0.8912], ["O", 0.7913, 0.9841, 0.7744], ["O", 0.1385, 0.328, 0.7748], ["O", 0.0143, 0.2287, 0.8442], ["O", 0.585, 0.5895, 0.5836], ["O", 0.6807, 0.2773, 0.6053], ["O", 0.4769, 0.2529, 0.5532], ["O", 0.8053, 0.7471, 0.5673], ["O", 0.2378, 0.0221, 0.8548], ["O", 0.8685, 0.3728, 0.9874], ["O", 0.9622, 0.7662, 0.8791], ["Y", 0.1618, 0.8405, 0.5878], ["O", 0.9072, 0.398, 0.7568], ["Y", 0.1265, 0.0928, 0.5228], ["Y", 0.9251, 0.0668, 0.6003], ["Y", 0.5969, 0.87, 0.8492], ["O", 0.7307, 0.7565, 0.8873], ["Y", 0.6377, 0.0857, 0.7625], ["O", 0.2949, 0.7225, 0.4826], ["Y", 0.3992, 0.8493, 0.5202], ["O", 0.762, 0.001, 0.6305], ["Y", 0.1601, 0.0219, 0.6766], ["O", 0.7554, 0.2624, 0.4967], ["O", 0.2969, 0.7112, 0.5654], ["Y", 0.9764, 0.9014, 0.7562], ["Y", 0.6473, 0.3602, 0.8391], ["O", 0.0241, 0.4475, 0.8912], ["O", 0.809, 0.4736, 0.8474], ["O", 0.6595, 0.491, 0.6882], ["O", 0.031, 0.9641, 0.5593], ["O", 0.3814, 0.8668, 0.9749], ["Y", 0.1862, 0.5921, 0.5191], ["O", 0.1293, 0.6198, 0.4457], ["O", 0.0073, 0.2358, 0.9485], ["Y", 0.8693, 0.3771, 0.9137], ["Y", 0.854, 0.1111, 0.8343], ["O", 0.5703, 0.7764, 0.5304], ["Y", 0.7269, 0.3681, 0.7375], ["O", 0.0455, 0.5985, 0.8259], ["O", 0.7532, 0.2476, 0.8832], ["O", 0.7286, 0.9993, 0.8684], ["Y", 0.2125, 0.6696, 0.8032], ["O", 0.4986, 0.158, 0.6361], ["O", 0.0353, 0.679, 0.641], ["Y", 0.3186, 0.3894, 0.7766], ["Y", 0.6799, 0.4691, 0.6215], ["O", 0.9785, 0.0172, 0.8906], ["Y", 0.3482, 0.9352, 0.7815], ["Y", 0.3418, 0.8779, 0.9013], ["Y", 0.1399, 0.1473, 0.7969], ["O", 0.1099, 0.4181, 0.6712], ["O", 0.051, 0.7185, 0.5443], ["O", 0.5445, 0.9388, 0.788], ["Al", 0.3398, 0.3118, 0.5338], ["O", 0.496, 0.2485, 0.8629], ["O", 0.7173, 0.0094, 0.9521], ["Y", 0.1736, 0.5925, 0.6882], ["O", 0.7766, 0.0032, 0.5453], ["Y", 0.0862, 0.8936, 0.8516], ["Y", 0.6878, 0.6318, 0.5283], ["Y", 0.8455, 0.8938, 0.9123], ["Y", 0.6921, 0.8065, 0.7543], ["Y", 0.8466, 0.6681, 0.835], ["O", 0.5122, 0.0004, 0.5585], ["O", 0.3192, 0.5034, 0.834], ["O", 0.045, 0.6875, 0.9618], ["O", 0.6349, 0.6046, 0.4571], ["Y", 0.4827, 0.5366, 0.7087], ["O", 0.352, 0.637, 0.6616], ["O", 0.2258, 0.0154, 0.9438], ["O", 0.4867, 0.4125, 0.626], ["O", 0.1403, 0.1341, 0.4515], ["O", 0.8888, 0.3856, 0.4522], ["O", 0.9987, 0.9784, 0.4788], ["Y", 0.1252, 0.3022, 0.6126], ["O", 0.3186, 0.4603, 0.547], ["O", 0.0821, 0.1038, 0.7324], ["Al", 0.3726, 0.1407, 0.8531], ["O", 0.2441, 0.2168, 0.5623], ["O", 0.5393, 0.4971, 0.8761], ["Y", 0.635, 0.1295, 0.5256], ["O", 0.3463, 0.1501, 0.797], ["O", 0.8388, 0.8201, 0.6876], ["O", 0.8055, 0.4928, 0.563], ["O", 0.1597, 0.8529, 0.7886], ["O", 0.5981, 0.8267, 0.6408], ["O", 0.308, 0.277, 0.4824], ["O", 0.5987, 0.091, 0.4636], ["O", 0.0269, 0.9252, 0.6373], ["O", 0.0892, 0.813, 0.7069], ["Y", 0.6145, 0.6351, 0.9161], ["O", 0.5668, 0.6821, 0.9761], ["Y", 0.1145, 0.1512, 0.9019], ["Y", 0.0931, 0.6221, 0.9011], ["O", 0.3512, 0.9893, 0.7153], ["O", 0.7241, 0.2349, 0.7948], ["Y", 0.436, 0.8328, 0.6774], ["O", 0.0208, 0.175, 0.6458], ["O", 0.8719, 0.7548, 0.7768], ["O", 0.8027, 0.7479, 0.4801], ["O", 0.8217, 0.2656, 0.692], ["O", 0.5298, 0.7238, 0.7223], ["O", 0.7477, 0.514, 0.9459], ["Y", 0.3584, 0.0733, 0.5943], ["Al", 0.7176, 0.8947, 0.6665], ["O", 0.0024, 0.0153, 0.8082], ["O", 0.261, 0.1692, 0.6486], ["O", 0.5886, 0.2183, 0.7163], ["Y", 0.9505, 0.6116, 0.5861], ["O", 0.5519, 0.2113, 0.9588], ["O", 0.3837, 0.3755, 0.9722], ["Y", 0.4028, 0.5727, 0.5957], ["Y", 0.9954, 0.4139, 0.8182], ["Y", 0.4907, 0.6122, 0.8209], ["O", 0.5427, 0.463, 0.7787], ["O", 0.6544, 0.7135, 0.8112], ["O", 0.3833, 0.7615, 0.8054]]}, "structure_after_r2scan": {"lattice_angstrom": [[11.361, 0.0, 0.0], [0.0, 11.361, 0.0], [0.0, 0.0, 32.674]], "sites_fractional": [["Ge", 0.0306, 0.0242, 0.43], ["Ge", 0.2507, 0.2345, 0.4343], ["Ge", 0.0171, 0.4888, 0.4392], ["Ge", 0.2364, 0.715, 0.4336], ["Ge", 0.5034, 0.0002, 0.4345], ["Ge", 0.7728, 0.2848, 0.4432], ["Ge", 0.5066, 0.5044, 0.4481], ["Ge", 0.7364, 0.7112, 0.4339], ["Ge", 0.1332, 0.3721, 0.3906], ["Ge", 0.3844, 0.1237, 0.3889], ["Ge", 0.136, 0.8714, 0.3913], ["Ge", 0.389, 0.6129, 0.3922], ["Ge", 0.6207, 0.3807, 0.3958], ["Ge", 0.8731, 0.1347, 0.3947], ["Ge", 0.6289, 0.8681, 0.393], ["Ge", 0.8849, 0.6115, 0.3914], ["Ge", 0.0, 0.2511, 0.3489], ["Ge", 0.2535, 0.0005, 0.3479], ["Ge", 0.0, 0.7503, 0.3493], ["Ge", 0.2545, 0.5015, 0.3482], ["Ge", 0.5059, 0.255, 0.3488], ["Ge", 0.7521, 0.0002, 0.3505], ["Ge", 0.5, 0.7498, 0.3489], ["Ge", 0.7493, 0.4962, 0.3494], ["Ge", 0.125, 0.125, 0.3042], ["Ge", 0.375, 0.375, 0.3042], ["Ge", 0.125, 0.625, 0.3042], ["Ge", 0.375, 0.875, 0.3042], ["Ge", 0.625, 0.125, 0.3042], ["Ge", 0.875, 0.375, 0.3042], ["Ge", 0.625, 0.625, 0.3042], ["Ge", 0.875, 0.875, 0.3042], ["Ge", 0.0, 0.0, 0.2608], ["Ge", 0.25, 0.25, 0.2608], ["Ge", 0.0, 0.5, 0.2608], ["Ge", 0.25, 0.75, 0.2608], ["Ge", 0.5, 0.0, 0.2608], ["Ge", 0.75, 0.25, 0.2608], ["Ge", 0.5, 0.5, 0.2608], ["Ge", 0.75, 0.75, 0.2608], ["Ge", 0.125, 0.375, 0.2173], ["Ge", 0.375, 0.125, 0.2173], ["Ge", 0.125, 0.875, 0.2173], ["Ge", 0.375, 0.625, 0.2173], ["Ge", 0.625, 0.375, 0.2173], ["Ge", 0.875, 0.125, 0.2173], ["Ge", 0.625, 0.875, 0.2173], ["Ge", 0.875, 0.625, 0.2173], ["Ge", 0.0, 0.25, 0.1738], ["Ge", 0.25, 0.0, 0.1738], ["Ge", 0.0, 0.75, 0.1738], ["Ge", 0.25, 0.5, 0.1738], ["Ge", 0.5, 0.25, 0.1738], ["Ge", 0.75, 0.0, 0.1738], ["Ge", 0.5, 0.75, 0.1738], ["Ge", 0.75, 0.5, 0.1738], ["Ge", 0.125, 0.125, 0.1304], ["Ge", 0.375, 0.375, 0.1304], ["Ge", 0.125, 0.625, 0.1304], ["Ge", 0.375, 0.875, 0.1304], ["Ge", 0.625, 0.125, 0.1304], ["Ge", 0.875, 0.375, 0.1304], ["Ge", 0.625, 0.625, 0.1304], ["Ge", 0.875, 0.875, 0.1304], ["Ge", 0.0, 0.003, 0.0866], ["Ge", 0.2454, 0.2521, 0.0849], ["Ge", 0.0004, 0.5017, 0.0852], ["Ge", 0.2431, 0.7507, 0.0868], ["Ge", 0.4956, 0.0084, 0.0875], ["Ge", 0.7447, 0.253, 0.086], ["Ge", 0.4942, 0.5063, 0.0866], ["Ge", 0.745, 0.7512, 0.0879], ["Ge", 0.1278, 0.3817, 0.0381], ["Ge", 0.3702, 0.1267, 0.0411], ["Ge", 0.1241, 0.8783, 0.0425], ["Ge", 0.3604, 0.6235, 0.0422], ["Ge", 0.6173, 0.3832, 0.0431], ["Ge", 0.8708, 0.1244, 0.0433], ["Ge", 0.6186, 0.8801, 0.0468], ["Ge", 0.8673, 0.6271, 0.0441], ["Ge", 0.9766, 0.2686, 0.0016], ["Ge", 0.2689, 0.9778, 0.9966], ["Ge", 0.9817, 0.7631, 0.0036], ["Ge", 0.2709, 0.4857, 0.9886], ["Ge", 0.4786, 0.2737, 0.0009], ["Ge", 0.7615, 0.9776, 0.0026], ["Ge", 0.477, 0.7688, 0.0072], ["Ge", 0.759, 0.4892, 0.9993], ["O", 0.2477, 0.5243, 0.9372], ["Y", 0.6522, 0.873, 0.5783], ["O", 0.2335, 0.5683, 0.748], ["Y", 0.392, 0.1974, 0.6919], ["O", 0.3586, 0.3765, 0.7111], ["O", 0.9955, 0.2066, 0.5585], ["Al", 0.5248, 0.2718, 0.6023], ["Y", 0.6815, 0.1494, 0.6635], ["O", 0.2038, 0.7585, 0.8754], ["O", 0.0567, 0.458, 0.5738], ["O", 0.2585, 0.9615, 0.5461], ["O", 0.2901, 0.9152, 0.6321], ["O", 0.6423, 0.9729, 0.7043], ["O", 0.059, 0.4522, 0.4905], ["O", 0.4549, 0.0134, 0.8775], ["O", 0.8718, 0.8693, 0.9842], ["Y", 0.924, 0.3643, 0.5293], ["O", 0.4723, 0.754, 0.8868], ["Al", 0.9811, 0.8017, 0.6695], ["Y", 0.6063, 0.124, 0.9072], ["O", 0.2592, 0.243, 0.8759], ["Y", 0.0019, 0.2781, 0.7118], ["Y", 0.907, 0.8537, 0.5224], ["O", 0.3982, 0.9197, 0.46], ["Y", 0.3557, 0.4036, 0.8895], ["O", 0.7827, 0.9916, 0.7748], ["O", 0.1323, 0.3254, 0.777], ["O", 0.0021, 0.2303, 0.847], ["O", 0.5899, 0.5789, 0.584], ["O", 0.6804, 0.2652, 0.6038], ["O", 0.4753, 0.246, 0.5522], ["O", 0.8043, 0.7412, 0.5678], ["O", 0.2235, 0.0197, 0.8625], ["O", 0.8648, 0.3744, 0.9884], ["O", 0.9521, 0.7653, 0.8807], ["Y", 0.1609, 0.8374, 0.5873], ["O", 0.9005, 0.3868, 0.758], ["Y", 0.124, 0.0875, 0.5225], ["Y", 0.92, 0.0577, 0.6003], ["Y", 0.5867, 0.8677, 0.8503], ["O", 0.7201, 0.7544, 0.8881], ["Y", 0.6246, 0.0847, 0.7625], ["O", 0.2852, 0.7143, 0.4843], ["Y", 0.3968, 0.8401, 0.5205], ["O", 0.7568, 0.994, 0.6306], ["Y", 0.1511, 0.0161, 0.6766], ["O", 0.7588, 0.2578, 0.4965], ["O", 0.2957, 0.7033, 0.5664], ["Y", 0.967, 0.911, 0.7577], ["Y", 0.6386, 0.3567, 0.8416], ["O", 0.0167, 0.4481, 0.8931], ["O", 0.8006, 0.4702, 0.8484], ["O", 0.6622, 0.484, 0.6874], ["O", 0.0301, 0.9614, 0.5582], ["O", 0.377, 0.8665, 0.9776], ["Y", 0.1809, 0.5807, 0.5232], ["O", 0.1132, 0.6226, 0.4457], ["O", 0.0008, 0.235, 0.9503], ["Y", 0.8633, 0.3737, 0.9141], ["Y", 0.8425, 0.1119, 0.8351], ["O", 0.5669, 0.765, 0.5314], ["Y", 0.7225, 0.3605, 0.7374], ["O", 0.0337, 0.5979, 0.8278], ["O", 0.7423, 0.2455, 0.8842], ["O", 0.7184, 0.9974, 0.8695], ["Y", 0.1976, 0.6742, 0.8039], ["O", 0.4944, 0.1523, 0.6351], ["O", 0.0334, 0.6676, 0.648], ["Y", 0.3045, 0.4037, 0.7737], ["Y", 0.6826, 0.4571, 0.6214], ["O", 0.9677, 0.0158, 0.8926], ["Y", 0.342, 0.9312, 0.7782], ["Y", 0.33, 0.8775, 0.9036], ["Y", 0.135, 0.1472, 0.7995], ["O", 0.1007, 0.3993, 0.6696], ["O", 0.0471, 0.7118, 0.547], ["O", 0.5387, 0.9333, 0.7881], ["Al", 0.3382, 0.3053, 0.5335], ["O", 0.485, 0.2448, 0.8643], ["O", 0.7098, 0.009, 0.9538], ["Y", 0.1773, 0.5655, 0.6851], ["O", 0.7755, 0.9961, 0.5452], ["Y", 0.0748, 0.8939, 0.8532], ["Y", 0.6902, 0.6251, 0.5291], ["Y", 0.8349, 0.8921, 0.9135], ["Y", 0.6846, 0.8084, 0.7555], ["Y", 0.8378, 0.6672, 0.8361], ["O", 0.5112, 0.9935, 0.5577], ["O", 0.3072, 0.5054, 0.8333], ["O", 0.0417, 0.6942, 0.9621], ["O", 0.6353, 0.6048, 0.4563], ["Y", 0.4881, 0.5348, 0.7074], ["O", 0.354, 0.6278, 0.6608], ["O", 0.2205, 0.0176, 0.9479], ["O", 0.4887, 0.4035, 0.6257], ["O", 0.1369, 0.1323, 0.4513], ["O", 0.8797, 0.3979, 0.4524], ["O", 0.9958, 0.9738, 0.4784], ["Y", 0.1205, 0.2883, 0.6122], ["O", 0.3179, 0.4522, 0.5483], ["O", 0.0816, 0.1048, 0.7338], ["Al", 0.3629, 0.1344, 0.8554], ["O", 0.242, 0.2092, 0.5606], ["O", 0.5274, 0.4947, 0.8752], ["Y", 0.636, 0.1253, 0.5265], ["O", 0.3369, 0.1263, 0.8001], ["O", 0.8329, 0.814, 0.6877], ["O", 0.8103, 0.4875, 0.5646], ["O", 0.1516, 0.8596, 0.7901], ["O", 0.592, 0.8236, 0.6403], ["O", 0.3087, 0.277, 0.4812], ["O", 0.5925, 0.0885, 0.4648], ["O", 0.0204, 0.9116, 0.6338], ["O", 0.0797, 0.8451, 0.7073], ["Y", 0.6035, 0.632, 0.9157], ["O", 0.5626, 0.6838, 0.9757], ["Y", 0.106, 0.1476, 0.9035], ["Y", 0.0847, 0.6227, 0.9018], ["O", 0.3482, 0.9901, 0.7131], ["O", 0.7073, 0.2349, 0.7953], ["Y", 0.4305, 0.8297, 0.6763], ["O", 0.0172, 0.1602, 0.6469], ["O", 0.8648, 0.7616, 0.7793], ["O", 0.8036, 0.7422, 0.4806], ["O", 0.8144, 0.254, 0.6929], ["O", 0.5268, 0.723, 0.7215], ["O", 0.7388, 0.5112, 0.9464], ["Y", 0.356, 0.0671, 0.5934], ["Al", 0.712, 0.8883, 0.6667], ["O", 0.9941, 0.0204, 0.8103], ["O", 0.2558, 0.1668, 0.6457], ["O", 0.5768, 0.2175, 0.7155], ["Y", 0.9488, 0.6091, 0.5901], ["O", 0.5483, 0.2139, 0.9599], ["O", 0.3791, 0.3748, 0.9751], ["Y", 0.4066, 0.5658, 0.5955], ["Y", 0.9882, 0.4118, 0.8192], ["Y", 0.4805, 0.6116, 0.8199], ["O", 0.5202, 0.4679, 0.7747], ["O", 0.6457, 0.7107, 0.8118], ["O", 0.3723, 0.7563, 0.803]]}, "definitions": "The barrier for holes is the channel's valence edge less the insulator's, and that for electrons is the insulator's conduction edge less the channel's. By our own rule, the glass's valence edge passes over one filled level for every 20 anions, which in oxides usually puts it 0.2 to 0.7 eV under the highest, and with nitrogen can put it further. Its conduction edge passes over up to as many empty levels that are spread over fewer than ten atoms.", "run_times": ["r²SCAN and HSE06 on the channel's crystal in our DFT code (8 atoms): 44 s on 16 vCPUs (Intel Xeon).", "melt, quench and vibrations of the glass with PET-MAD, 6 runs (100 atoms): 1,407 to 1,757 s each on 4 vCPUs (AMD EPYC).", "r²SCAN relaxation of the glass in our DFT code, 6 runs (100 atoms): 154 to 314 s each on 16 vCPUs (AMD EPYC).", "levels of the glass in our DFT code, once with HSE06 and twice with dielectric-dependent PBE0, 6 runs (100 atoms): 286 to 358 s each on 16 vCPUs (AMD EPYC, Intel Xeon).", "melt and quench of the insulator on the channel with PET-MAD, 10 runs (229 atoms): 893 to 1,689 s each on 16 vCPUs (AMD EPYC).", "r²SCAN relaxation of the stack in our DFT code, 10 runs (229 atoms): 256 to 777 s each on 16 vCPUs (AMD EPYC, Intel Xeon)."]}